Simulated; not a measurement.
{"formula": "NaErGeO4", "space_group": "Pnma", "property": "large polarons", "method": {"name": "r²SCAN, by Fröhlich's model and Feynman's solution of it, from the band masses, the Born charges and the vibrations at Γ", "program": "our DFT code", "known_error": "In our tests on six simple semiconductors and halides, the electrons' coupling lay within 20% of the value that follows from measurements in five (listed by Devreese, arXiv:cond-mat/0004497) and was half of it in CuCl (whose measured phonon we took from memory), and holes, edges of d or f bands and compounds of Pb, Bi or Po weren't tested; none of those tests used our PAW files with 4f in the core."}, "notes": ["With 4f held in the core, the band edges are those of the other electrons, and the real crystal may have a 4f level between them.", "Masses are in electron masses, at the polar phonons' energy from each band edge, and α is the Fröhlich coupling. The model leaves out short-range forces, which can trap a carrier whatever its α.", "Here k is in the reciprocal vectors of the cell that is given.", "The remaining notes are on the crystal's structure and ground state.", "Er is calculated as trivalent, with its 4f electrons held in the core, so their moment and levels are left out. Its PAW file is pslibrary's, regenerated with an added f projector that was set by agreement with VASP.", "The gap in r²SCAN is usually too narrow, but the 4f levels that are left out, above all Pr's and Tb's, can really lie inside a wide gap, and make the real one narrower still."], "values": {"electron_frohlich_coupling": 2.02, "electron_polaron_binding_meV": 131, "electron_polaron_mass_m_e": 0.64, "hole_frohlich_coupling": 6.25, "hole_polaron_binding_meV": null, "hole_polaron_mass_m_e": null, "mean_longitudinal_polar_phonon_meV": 63}, "structure": {"cell": {"a": 11.321, "b": 6.376, "c": 5.243}, "sites": [["Na", "4a", 0, 0, 0], ["Er", "4c", 0.2231, 0.25, 0.4955], ["Ge", "4c", 0.4026, 0.25, 0.0544], ["O", "4c", 0.0463, 0.25, 0.3261], ["O", "4c", 0.3893, 0.25, 0.7263], ["O", "8d", 0.1744, 0.5409, 0.709]], "relaxed_in": "r²SCAN", "starting_structure": "a calculated one from the Materials Project"}, "ground_state": {"method": "r²SCAN", "program": "our DFT code", "energy_above_hull_meV_per_atom": 0, "magnetic_order_without_4f_moments": "none"}, "notes_on_the_results": {"notes": ["ε∞ is 3.08 and ε₀ is 8.26, and 1/ε∞ − 1/ε₀, as a mean over directions, is 0.203. The longitudinal polar modes that screen most lie between 32 and 104 meV. One mean stands for them only roughly.", "Electrons, at Γ: the conductivity mass is 0.43, and α uses ⟨√m⟩² = 0.43. Summed over the polar modes, α is 2.02, and with a mean phonon of 63 meV the length √(ħ/2mω) is 11.8 Å. The polaron is bound by 131 meV, and its mass is 0.64.", "Holes, at the zone-boundary point k = (0.5, 0, 0.5): the conductivity mass is 3.2, and α uses ⟨√m⟩² = 4.3, over 2 bands. Summed over the polar modes, α is 6.25, and with a mean phonon of 64 meV the length √(ħ/2mω) is 3.7 Å. The polaron is bound by 448 meV, and its mass is 180. With the band's anisotropy, the coupling is taken to add to the polaron's mass as α = 8.86 would in a round band. The bands' mixing, which is left out, would make the polaron heavier. By direction and band, the masses run from about 1.4 to 21 or more, so one mass stands for them only roughly. The polaron's binding and mass count as no value, since so strongly coupled a carrier may well trap itself and hop, which a large polaron's model doesn't describe."]}, "run_times": {"this_property": ["Our DFT code, r²SCAN DFPT Γ-point phonons, permittivity and Born charges with their ground state (28 atoms, 24 k-points, 96-point k-mesh for the field's response in a reduced basis): 9.0 min on 16 vCPUs (AMD EPYC).", "Our DFT code, r²SCAN single point with band energies, 2 runs (28 atoms, 24 k-points, bands at 56 k-points): 10 to 13 s each on 16 vCPUs (AMD EPYC).", "Together these used 2.5 vCPU-hours."]}}